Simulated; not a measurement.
{"formula": "VAl3", "space_group": "I4/mmm", "property": "cell", "units": {"volume": "Å³ per atom", "a": "Å", "c": "Å"}, "notes": ["A calculated cell leaves out zero-point and thermal expansion, unless its method names them.", "The starting structure is a calculated one from the Materials Project, with 4 atoms in the primitive cell.", "Each ground state has the lowest of a few collinear magnetic orders, which needn't be the real crystal's.", "A method without structure_from relaxed the crystal itself. Its time sums all of its runs on this crystal, with any search of magnetic orders. A method with structure_from starts from that ground state, whose runs its time leaves out, and so does one with relaxed_again_from, which then relaxes the crystal by its own method. Runs on elements and free atoms, which many crystals share, are mostly left out too. Machines differ, so like runs' times can differ severalfold. K-points are counted before symmetry."], "calculated": {"learned potentials": [{"method": "MACE-MPA-0 (a learned potential that was trained on PBE), at its own relaxed structure and not DFT's", "program": "UPET 0.3.1; MACE 0.3.16; ASE 3.30", "calculation": "a look by learned potentials", "values": {"volume": 14.23}, "vCPU_hours": 0.68, "longest_run": "The learned potentials MACE-MPA-0, PET-MAD, PET-OMat and PET-OMATPES, relaxation in each (54 atoms): 71 s on 4 vCPUs (AMD EPYC)", "time_is_shared_with": ["PET-OMATPES", "PET-OMat"]}, {"method": "PET-OMat (a learned potential that was trained on PBE), at its own relaxed structure and not DFT's", "program": "UPET 0.3.1; MACE 0.3.16; ASE 3.30", "calculation": "a look by learned potentials", "values": {"volume": 14.72}, "vCPU_hours": 0.68, "longest_run": "The learned potentials MACE-MPA-0, PET-MAD, PET-OMat and PET-OMATPES, relaxation in each (54 atoms): 71 s on 4 vCPUs (AMD EPYC)", "time_is_shared_with": ["PET-OMATPES", "MACE-MPA-0"]}, {"method": "PET-OMATPES (a learned potential that was trained on r²SCAN), at its own relaxed structure and not DFT's", "program": "UPET 0.3.1; MACE 0.3.16; ASE 3.30", "calculation": "a look by learned potentials", "values": {"volume": 14.44}, "vCPU_hours": 0.68, "longest_run": "The learned potentials MACE-MPA-0, PET-MAD, PET-OMat and PET-OMATPES, relaxation in each (54 atoms): 71 s on 4 vCPUs (AMD EPYC)", "time_is_shared_with": ["PET-OMat", "MACE-MPA-0"]}], "the local density approximation": [{"method": "LDA", "program": "our DFT code", "values": {"volume": 14.01, "a": 3.702, "c": 8.178}, "magnetic_order": "none", "vCPU_hours": 0.046, "longest_run": "Our DFT code, LDA relaxation (4 atoms, 3,888 k-points, 4 steps): 9 s on 4 vCPUs (AMD EPYC)"}], "GGAs": [{"method": "AM05", "program": "VASP 6.6.1", "values": {"volume": 14.4, "a": 3.738, "c": 8.242}, "magnetic_order": "none"}, {"method": "BLYP", "program": "our DFT code", "values": {"volume": 15.17, "a": 3.799, "c": 8.407}, "magnetic_order": "none", "vCPU_hours": 0.077, "longest_run": "Our DFT code, BLYP single point with band energies (4 atoms, 864 k-points, bands at 992 k-points): 6 s on 4 vCPUs (AMD EPYC)"}, {"method": "PBE", "program": "VASP 6.6.1", "values": {"volume": 14.75, "a": 3.768, "c": 8.312}, "magnetic_order": "none"}, {"method": "PBE", "program": "our DFT code", "values": {"volume": 14.75, "a": 3.768, "c": 8.311}, "magnetic_order": "none", "vCPU_hours": 0.06, "longest_run": "Our DFT code, PBE relaxation (4 atoms, 3,888 k-points, 4 steps): 9 s on 4 vCPUs (AMD EPYC)"}, {"method": "PBEsol", "program": "our DFT code", "values": {"volume": 14.4, "a": 3.738, "c": 8.246}, "magnetic_order": "none", "vCPU_hours": 0.061, "longest_run": "Our DFT code, PBEsol relaxation (4 atoms, 3,888 k-points, 5 steps): 9 s on 4 vCPUs (AMD EPYC)"}, {"method": "PBEsol", "program": "VASP 6.6.1", "values": {"volume": 14.42, "a": 3.74, "c": 8.249}, "magnetic_order": "none"}, {"method": "revPBE", "program": "our DFT code", "values": {"volume": 14.99, "a": 3.789, "c": 8.352}, "magnetic_order": "none", "vCPU_hours": 0.074, "longest_run": "Our DFT code, revPBE single point with band energies (4 atoms, 864 k-points, bands at 992 k-points): 6 s on 4 vCPUs (AMD EPYC)"}, {"method": "RPBE", "program": "our DFT code", "values": {"volume": 15.06, "a": 3.796, "c": 8.365}, "magnetic_order": "none", "vCPU_hours": 0.076, "longest_run": "Our DFT code, RPBE single point with band energies (4 atoms, 864 k-points, bands at 992 k-points): 6 s on 4 vCPUs (AMD EPYC)"}], "GGAs with dispersion forces": [{"method": "BEEF-vdW", "program": "VASP 6.6.1", "values": {"volume": 14.7, "a": 3.764, "c": 8.298}, "magnetic_order": "none"}, {"method": "optB86b-vdW", "program": "VASP 6.6.1", "values": {"volume": 14.59, "a": 3.754, "c": 8.283}, "magnetic_order": "none"}, {"method": "optB88-vdW", "program": "VASP 6.6.1", "values": {"volume": 14.71, "a": 3.762, "c": 8.311}, "magnetic_order": "none"}, {"method": "PBE+D3", "program": "our DFT code", "values": {"volume": 14.16, "a": 3.718, "c": 8.195}, "magnetic_order": "none", "vCPU_hours": 0.061, "longest_run": "Our DFT code, PBE+D3 relaxation (4 atoms, 3,888 k-points, 4 steps): 8 s on 4 vCPUs (AMD EPYC)"}, {"method": "rev-vdW-DF2", "program": "VASP 6.6.1", "values": {"volume": 14.6, "a": 3.754, "c": 8.288}, "magnetic_order": "none"}, {"method": "revPBE+D3", "program": "our DFT code", "values": {"volume": 13.87, "a": 3.694, "c": 8.131}, "magnetic_order": "none", "vCPU_hours": 0.048, "longest_run": "Our DFT code, revPBE+D3 relaxation (4 atoms, 3,888 k-points, 5 steps): 9 s on 4 vCPUs (AMD EPYC)"}, {"method": "rVV10", "program": "VASP 6.6.1", "values": {"volume": 14.71, "a": 3.763, "c": 8.31}, "magnetic_order": "none"}, {"method": "vdW-DF-cx", "program": "VASP 6.6.1", "values": {"volume": 14.54, "a": 3.751, "c": 8.269}, "magnetic_order": "none"}, {"method": "vdW-DF2", "program": "VASP 6.6.1", "values": {"volume": 15.11, "a": 3.794, "c": 8.398}, "magnetic_order": "none"}, {"method": "vdW-DF3-opt2", "program": "VASP 6.6.1", "values": {"volume": 14.55, "a": 3.75, "c": 8.278}, "magnetic_order": "none"}], "meta-GGAs": [{"method": "LAK", "program": "VASP 6.6.1", "values": {"volume": 14.61, "a": 3.759, "c": 8.269}, "magnetic_order": "none"}, {"method": "MS2", "program": "VASP 6.6.1", "values": {"volume": 14.48, "a": 3.745, "c": 8.259}, "magnetic_order": "none"}, {"method": "OFR2", "program": "VASP 6.6.1", "values": {"volume": 14.34, "a": 3.736, "c": 8.22}, "magnetic_order": "none"}, {"method": "r²SCAN", "program": "our DFT code", "values": {"volume": 14.44, "a": 3.744, "c": 8.24}, "magnetic_order": "none", "vCPU_hours": 0.12, "longest_run": "Our DFT code, r²SCAN single point with band energies (4 atoms, 864 k-points, bands at 1,223 k-points): 12 s on 4 vCPUs (Intel Xeon 6975P-C)"}, {"method": "r²SCAN", "program": "VASP 6.6.1", "values": {"volume": 14.41, "a": 3.742, "c": 8.234}, "magnetic_order": "none"}, {"method": "r²SCAN", "program": "ABINIT 10.8.3", "values": {"volume": 14.49, "a": 3.747, "c": 8.254}, "magnetic_order": "none"}, {"method": "r²SCAN+D3", "program": "our DFT code", "values": {"volume": 14.19, "a": 3.722, "c": 8.191}, "magnetic_order": "none", "vCPU_hours": 0.16, "longest_run": "Our DFT code, r²SCAN+D3 relaxation (4 atoms, 3,888 k-points, 5 steps): 18 s on 16 vCPUs (Intel Xeon)"}, {"method": "r²SCAN+D4", "program": "our DFT code", "values": {"volume": 14.3, "a": 3.733, "c": 8.214}, "magnetic_order": "none", "vCPU_hours": 0.11, "longest_run": "Our DFT code, r²SCAN+D4 relaxation (4 atoms, 3,888 k-points, 4 steps): 8 s on 16 vCPUs (AMD EPYC)"}, {"method": "r²SCAN+rVV10", "program": "our DFT code", "values": {"volume": 14.38, "a": 3.739, "c": 8.229}, "magnetic_order": "none", "vCPU_hours": 0.14, "longest_run": "Our DFT code, r²SCAN+rVV10 relaxation (4 atoms, 3,888 k-points, 4 steps): 8 s on 16 vCPUs (AMD EPYC)"}, {"method": "r²SCAN-L", "program": "VASP 6.6.1", "values": {"volume": 14.33, "a": 3.735, "c": 8.217}, "magnetic_order": "none"}, {"method": "SCAN", "program": "VASP 6.6.1", "values": {"volume": 14.45, "a": 3.746, "c": 8.241}, "magnetic_order": "antiferromagnetic"}], "hybrid functionals": [{"method": "B3LYP", "program": "our DFT code", "values": {"volume": 14.65, "a": 3.753, "c": 8.321}, "magnetic_order": "none", "vCPU_hours": 2.1, "longest_run": "Our DFT code, B3LYP single point (4 atoms, 432 k-points, spin-polarised): 4.7 min on 16 vCPUs (Intel Xeon)"}, {"method": "HSE06", "program": "our DFT code", "values": {"volume": 14.37, "a": 3.734, "c": 8.246}, "magnetic_order": "none", "vCPU_hours": 1.2, "longest_run": "Our DFT code, HSE06 single point (4 atoms, 432 k-points, spin-polarised): 96 s on 16 vCPUs (Intel Xeon)"}, {"method": "HSE06+D3", "program": "our DFT code", "values": {"volume": 13.67, "a": 3.673, "c": 8.107}, "magnetic_order": "none", "vCPU_hours": 0.87, "longest_run": "Our DFT code, HSE06+D3 relaxation (4 atoms, 432 k-points, 5 steps): 76 s on 16 vCPUs (Intel Xeon)"}, {"method": "HSEsol", "program": "our DFT code", "values": {"volume": 14.13, "a": 3.713, "c": 8.202}, "magnetic_order": "none", "vCPU_hours": 1.2, "longest_run": "Our DFT code, HSEsol single point (4 atoms, 432 k-points, spin-polarised): 1.9 min on 16 vCPUs (AMD EPYC)"}, {"method": "PBE0", "program": "our DFT code", "values": {"volume": 14.33, "a": 3.729, "c": 8.244}, "magnetic_order": "none", "vCPU_hours": 1.8, "longest_run": "Our DFT code, PBE0 single point (4 atoms, 432 k-points, spin-polarised): 2.4 min on 16 vCPUs (Intel Xeon)"}, {"method": "r²SCAN0", "program": "our DFT code", "values": {"volume": 14.18, "a": 3.717, "c": 8.207}, "magnetic_order": "none", "vCPU_hours": 1.7, "longest_run": "Our DFT code, r²SCAN0 relaxation (4 atoms, 432 k-points, 5 steps): 1.9 min on 16 vCPUs (Intel Xeon)"}, {"method": "r²SCANh", "program": "our DFT code", "values": {"volume": 14.33, "a": 3.732, "c": 8.228}, "magnetic_order": "none", "vCPU_hours": 1.4, "longest_run": "Our DFT code, r²SCANh single point (4 atoms, 432 k-points, spin-polarised): 1.9 min on 16 vCPUs (AMD EPYC)"}]}, "without_a_value": [{"methods": ["PBE+U in our DFT code"], "why": "Our set-up doesn't run it: PBE+U's Hubbard U and elements' energies were fitted to oxides, and don't hold in an alloy."}, {"methods": ["revTPSS in VASP"], "why": "It gave no result. The electrons did not reach self-consistency."}]}